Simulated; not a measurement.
{"formula": "CsCoF4", "space_group": "I4/mcm", "property": "magnetic ordering temperature, exchange couplings and magnons", "method": {"name": "r²SCAN+U (U = 2.3 eV on Co) fit to collinear orders' energies, with a classical Monte Carlo", "program": "The DFT code and UppASD 6.0.2", "known_error": "On oxides and fluorides with a U it was mostly too low, and came within a quarter of the measured ordering temperature for 7 of 9 in our first test but only 1 of 11 in a second, where it gave 0.1 to 2 times the measured one, and it was far too high for a ferromagnetic iodide."}, "notes": ["These values belong to the calculated collinear order, which may well not be the real one, and another order would have others.", "The couplings are from the energies of collinear orders, with the relaxed crystal held. 11 runs were made, in cells of up to 60 atoms. The k-meshes have 16 points.", "The model leaves out anisotropy, which can hold a collinear order against a small gain.", "The Curie–Weiss temperature is much rougher than an ordering temperature, and can have the wrong sign where couplings compete.", "A coupling's neighbours are the number of such pairs that an atom of its first site has, on average.", "With the same couplings, quantum spins S would have mean-field and Curie–Weiss temperatures (S + 1)/S times as large as these classical ones.", "With a U the couplings and magnons may still be too strong. Classical spins order too low, which can hide that in the temperature.", "An element's sites are numbered as they come in the structure.", "The remaining notes are on the crystal's structure and ground state.", "A measured crystal that otherwise matches it is reported with a distortion to a lower symmetry, which the calculated one lacks.", "In our tests on five chlorides and bromides, the gap in r²SCAN with a U was up to 1.5 eV too narrow. We have tested no fluoride, whose gap may be several eV too narrow.", "r²SCAN+U can choose the wrong magnetic order, or give one to a crystal that really has none."], "caution": "Some of these results are doubtful; see the notes after them.", "values": {"neel_temperature_K": null, "mean_field_temperature_K": null, "curie_weiss_temperature_K": -355, "model_keeps_the_order": false, "magnon_bandwidth_meV": null, "mean_spins_with_what_they_induce_μB": {"Co1": 4.0, "Co2": 4.0}, "chief_couplings": [{"pair": "Co1–Co2", "distance_Å": 3.79, "neighbours": 4, "spins": "opposed", "J_meV": -17.9}, {"pair": "Co1–Co2", "distance_Å": 5.92, "neighbours": 4, "spins": "parallel", "J_meV": -0.6}, {"pair": "Co2–Co2", "distance_Å": 3.81, "neighbours": 1, "spins": "parallel", "J_meV": -12.7}, {"pair": "Co2–Co2", "distance_Å": 3.94, "neighbours": 2, "spins": "opposed", "J_meV": -31.9}, {"pair": "Co2–Co2", "distance_Å": 6.36, "neighbours": 2, "spins": "opposed", "J_meV": -0.31}, {"pair": "Co1–Co1", "distance_Å": 6.48, "neighbours": 2, "spins": "opposed", "J_meV": -1.0}]}, "structure": {"cell": {"a": 12.544, "c": 12.955}, "sites": [["Cs", "4a", 0, 0, 0.25], ["Cs", "16l", 0.1612, 0.6612, 0.1763], ["Co", "4d", 0, 0.5, 0], ["Co", "16k", 0.0769, 0.2082, 0], ["F", "8g", 0, 0.5, 0.1405], ["F", "8h", 0.2783, 0.7783, 0], ["F", "16k", 0.0011, 0.6558, 0], ["F", "16k", 0.0665, 0.856, 0], ["F", "32m", 0.0797, 0.2093, 0.1409]], "relaxed_in": "r²SCAN+U (U = 2.3 eV on Co)", "starting_structure": "a measured one from the Crystallography Open Database"}, "ground_state": {"method": "r²SCAN+U", "program": "dft", "energy_above_hull_meV_per_atom": 0, "magnetic_order": "antiferromagnetic"}, "notes_on_the_results": {"notes": ["They are fitted to E = −Σ J e·e over pairs of unit vectors, so a positive J favours parallel spins. There are 7 couplings, out to 6.5 Å, which take in those of longer bonds. Of the couplings, 1 is too small to tell from none, and taken as none. The fit misses the energies by 0.25 meV per spin, where those energies span 81 meV per spin.", "All of one atom's couplings add up to: Co1 +71.2, Co2 +69.0 meV. In such a sum each counts as positive where it favours this order. In the model, parallel spins lie 81 meV per spin above this order, with the structure held.", "Cooled in UppASD, the model ends in a spiral or canted state, 0.76 meV per spin below this order. That gain is 2.2% of the cooled state's energy. In that state the Co1–Co2 pairs at 3.79 Å that are opposed in this order have a mean cosine of −0.72, and the Co2–Co2 pairs at 3.81 Å that are parallel in this order have a mean cosine of +0.03.", "In a classical Monte Carlo (UppASD) the cooled state orders at 65 K, against 293 K in mean field. Since that state isn't the collinear order that was calculated, neither of its temperatures is given as a value. In one direction its order has next to no stiffness, since its layers or chains are hardly coupled or since couplings cancel, and a lone layer or chain of such spins never quite orders. So the Monte Carlo's figure is only an estimate: the temperature at which the order spreads across the finite sample that was simulated, or across one of its layers. Whether and where the real crystal orders would depend on its anisotropy and on quantum fluctuations, which are left out.", "The remaining notes are on the crystal's structure and ground state.", "An atom of Co has a shortest bond of 1.82 Å, against 1.68 in the starting structure. So it may have ended in a higher spin state than the real crystal's, and then the structure, moments and gap aren't the real one's.", "The crystal's relaxation began in space group I-4c2 with 60 atoms in the primitive cell, and ended within 0.03 Å of the higher symmetry of space group I4/mcm."]}, "run_times": {"this_property": ["r²SCAN+U single point, 11 runs (60 atoms, 16 k-points, spin-polarised): 40 s to 2.1 min each on 16 vCPUs (Intel Xeon), summing to 14 min.", "UppASD, classical Heisenberg Monte Carlo temperature scan with the model's ground state (10 spins and 38 couplings per cell, supercells of some thousands of spins): 49 s on 16 vCPUs (AMD EPYC).", "Together these used 3.9 vCPU-hours."]}}